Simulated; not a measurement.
{"formula": "CrMo2Se2S4", "space_group": "R3m", "property": "magnetic ground state among collinear orders", "method": {"name": "r²SCAN+rVV10", "program": "dft", "known_error": "On insulators without a U in our tests, it told rightly whether a magnet has a net moment or is an antiferromagnet in 124 of 135, missed measured ordered moments by 0.4 μB on average, and gave an order to 9 of 22 that really have none. Its competing phases and elements may have used one too. Put on one zero, their energies agreed within 0.13 meV per atom in nine of ten, but about one magnetic run in fifty ended in another state."}, "notes": ["The moments are spins alone, and a site's is that within a sphere whose radius is about 0.4 of its atom's shortest bond.", "A label such as Se1 counts that element's sites, in the structure's order."], "caution": "Some of these results are doubtful; see the notes after them.", "structure": {"cell": {"a": 3.203, "c": 56.737}, "sites": [["Cr", "3a", 0, 0, 0], ["Mo", "3a", 0, 0, 0.2213], ["Mo", "3a", 0, 0, 0.4454], ["Se", "3a", 0, 0, 0.3052], ["Se", "3a", 0, 0, 0.3615], ["S", "3a", 0, 0, 0.0849], ["S", "3a", 0, 0, 0.1394], ["S", "3a", 0, 0, 0.5274], ["S", "3a", 0, 0, 0.5819]], "relaxed_in": "r²SCAN+rVV10", "starting_structure": "a calculated one from the Alexandria database"}, "values": {"magnetic_order": "antiferromagnetic", "kind_of_order_is_decided_in_this_method": true, "net_moment_μB_per_formula_unit": 0.0, "site_moments_μB": {"Cr": [2.05, -2.05], "Se1": [0.06, -0.06], "Se2": [0.06, -0.06]}}, "ground_state": {"method": "r²SCAN+rVV10", "program": "dft", "energy_above_hull_meV_per_atom": 62}, "notes_on_the_results": {"notes": ["By their coarse meshes of k-points, the list's energies can be several meV off.", "The crystal's relaxation began in space group P3m1 with 9 atoms in the primitive cell, and didn't keep that symmetry.", "Spins are opposed in 2/3 of the Cr–Cr pairs at 3.20 Å. The spins form (110) layers 1.6 Å apart, two up and two down.", "This is the lowest state found from 16 collinear starts. The list's distances and energies, per Cr, are from rougher runs with fewer k-points, on one structure from earlier in the search, far from the final one. With the two compared states relaxed and with the full k-points, this state lies 245 meV per Cr below the state without moments.", "The state without moments gains 67 meV per Cr by a distortion that changes the crystal's symmetry, to which an opposed order led, and the comparison allows for that.", "Calculated moments can open a gap as narrow as this crystal's in one that is really a metal, as r²SCAN's do in TaSe₂, though a real gap may also be wider."]}}